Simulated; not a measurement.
{"material": "amorphous Hf₈₈Al₁₂ oxynitride with 50% N", "nominal_atomic_percent": {"Al": 4.7, "Hf": 34.48, "N": 30.41, "O": 30.41}, "how_its_cells_were_made": "The learned potential PET-MAD-S 1.6 cooled 6 melts of about 102 atoms (starting temperature 4300 to 4500 K) at 96 to 99 K/ps, with its pressure corrected to DFT's, to 45% of their starting temperature, and then to 300 K in a few ps. VASP, in r²SCAN+rVV10 without spin, then relaxed each glass's atoms and volume at 0 K. Springs kept the hot anions from pairing. So fast a quench leaves more disorder than a real glass has, and the composition may really crystallise or unmix.", "cell": "Number 1 of 6. One cell's values scatter about the glass's.", "atoms_in_the_cell": {"Al": 5, "Hf": 35, "N": 31, "O": 31}, "structure": {"method": "A learned potential's quench, last relaxed in r²SCAN+rVV10 by our DFT code.", "cubic_cell_side_angstrom": 10.906, "positions_angstrom": {"Al": [[0.61, 7.64, 7.67], [4.84, 0.95, 1.97], [3.36, 6.79, 7.88], [8.82, 6.73, 2.8], [8.47, 6.26, 7.92]], "Hf": [[2.47, 9.85, 7.49], [4.85, 8.83, 10.71], [6.09, 2.83, 4.15], [7.53, 0.94, 0.03], [5.1, 0.37, 8.43], [1.93, 2.95, 2.07], [2.04, 2.54, 8.3], [3.99, 5.58, 2.13], [3.3, 9.26, 2.67], [2.0, 5.03, 10.2], [10.55, 2.68, 10.61], [8.67, 8.12, 5.53], [2.05, 4.17, 5.24], [9.2, 4.45, 4.59], [10.63, 1.33, 5.62], [9.42, 1.89, 2.54], [3.45, 7.3, 5.06], [7.3, 9.11, 8.7], [8.81, 9.76, 2.97], [2.42, 0.31, 10.58], [7.81, 1.5, 7.38], [10.45, 4.35, 7.33], [0.95, 6.5, 2.43], [6.0, 6.06, 9.67], [10.29, 10.62, 8.82], [8.73, 7.54, 0.13], [6.28, 6.07, 6.01], [0.68, 9.39, 4.66], [5.92, 10.58, 5.33], [3.1, 0.95, 5.06], [1.37, 7.92, 10.57], [6.2, 7.89, 3.26], [7.19, 3.96, 1.43], [4.46, 2.83, 10.67], [4.93, 3.64, 7.52]], "N": [[6.1, 2.23, 8.43], [7.44, 9.39, 4.45], [9.0, 9.29, 9.71], [3.2, 1.53, 1.17], [7.92, 8.19, 1.95], [6.83, 10.57, 7.3], [0.78, 1.14, 9.65], [4.91, 1.1, 3.86], [8.74, 2.79, 0.69], [1.37, 0.1, 6.14], [2.35, 6.49, 0.9], [1.71, 6.61, 8.94], [4.17, 10.8, 6.56], [1.95, 7.92, 3.61], [10.25, 0.02, 4.03], [6.14, 10.38, 9.99], [2.26, 8.06, 6.66], [3.51, 1.47, 9.32], [7.93, 3.31, 3.35], [4.38, 7.26, 9.4], [8.31, 0.34, 1.77], [10.67, 7.44, 0.84], [5.99, 1.99, 0.9], [0.9, 9.24, 8.84], [6.12, 5.23, 7.87], [7.56, 7.63, 7.16], [2.36, 5.02, 3.33], [3.44, 4.04, 9.0], [0.53, 3.84, 9.07], [7.78, 6.55, 4.39], [4.65, 8.95, 4.23]], "O": [[9.28, 2.8, 6.54], [3.07, 5.48, 6.37], [0.24, 5.04, 5.57], [8.53, 5.1, 6.53], [8.2, 6.05, 9.62], [5.01, 6.32, 4.06], [3.29, 4.07, 0.89], [10.4, 2.83, 4.14], [0.9, 2.88, 6.6], [4.87, 10.14, 1.58], [4.83, 7.52, 1.69], [10.23, 6.38, 7.85], [10.1, 5.52, 3.14], [10.04, 8.14, 3.7], [5.66, 4.09, 5.59], [0.31, 1.77, 1.52], [2.53, 9.35, 0.65], [8.88, 1.36, 9.33], [4.8, 7.28, 6.6], [3.6, 9.9, 9.29], [7.01, 1.52, 5.48], [5.69, 4.61, 0.07], [3.34, 2.69, 6.42], [6.68, 7.89, 10.36], [0.75, 4.1, 0.78], [2.25, 10.58, 3.65], [8.07, 5.75, 1.41], [10.55, 8.49, 6.27], [5.39, 4.1, 2.67], [2.13, 2.45, 4.05], [9.58, 0.27, 7.02]]}}, "density": {"method": "The volume that VASP's r²SCAN+rVV10 gave after the learned potential's quench.", "known_error": "It was 4% from the measured density (root mean square) in 45 oxide glasses and dense films.", "g_per_cm3": 9.36}, "thermal_conductivity": {"method": "Calculated by the harmonic theory of Allen and Feldman, in r²SCAN+rVV10 without spin, by our plane-wave PAW DFT code. That relaxed the cell's atoms again at its volume, to 0.003 eV/Å, and found its force constants by perturbation theory, at 500 eV and Γ. They were interpolated to 4×4×4 wavevectors, with the long-ranged forces of the Born charges. A mode's diffusivity sums its couplings to the others by the heat flux, and we gave that sum's delta function a Gaussian's standard deviation of 1.2 meV, which is four spacings of the lower half of the modes. The modes have Bose–Einstein statistics, and the structure is frozen at every temperature. Anharmonicity, the long free paths of sound waves, any electrons' heat and a film's interfaces are left out.", "known_error": "It usually reads low, and it failed its check on films. For about 55 bulk oxide glasses at room temperature, it gave a median 0.8 of the measured value, and 0.65 to 1.1 for eight in ten. About a quarter of those were measured as diffusivities, which we multiplied by our own heat capacities. For 19 oxide and nitride films the median was 0.8 too, but that range was 0.5 to 1.6, and it predicted the changes between one laboratory's films no better than assuming none. In–Zn and In–Ga–Zn oxides read 0.45 to 0.75, and no oxide of Hf or Zr could be checked. Other temperatures are nearly unchecked, and the cold values can be much lower still, as Si₃N₄'s was at 100 K.", "at_300_k_w_per_m_k": 0.803, "along_x_y_and_z_at_300_k_w_per_m_k": [0.874, 0.764, 0.773], "by_temperature_w_per_m_k": {"100 K": 0.405, "150 K": 0.545, "200 K": 0.657, "250 K": 0.741, "300 K": 0.803, "400 K": 0.883, "500 K": 0.927, "600 K": 0.954}}, "dielectric_response": {"method": "Perturbation theory in r²SCAN+rVV10 by our DFT code, on a shifted 2×2×2 mesh, with the ions' part from the harmonic modes at Γ. One soft mode can dominate that part in a cell.", "known_error": "These weren't themselves checked against measurements. In 356 oxide cells both constants were a median 2% above those of a method in VASP, whose static constant erred by about 25% against measured oxides. That one was 1.6 to 1.8 times too high for five of nine films with much La or Zr, and only 0.4 to 0.6 of the four highest measured constants, those of Nb₂O₅, SrTa₂O₆, LaLuO₃ and a bismuth borate.", "electronic_dielectric_constant": 5.68, "static_dielectric_constant": 21.2, "mean_born_charges_e": {"Al": 3.06, "Hf": 4.75, "N": -3.23, "O": -2.63}}, "run_times": ["r²SCAN+rVV10 relaxation, perturbation theory with a field and Allen–Feldman sums in our DFT code (102 atoms): 1,015 s on 16 vCPUs (AMD EPYC)."]}